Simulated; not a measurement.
{"formula": "SrZrF6", "space_group": "Cmme", "property": "point defect", "of": {"defect": "Al on Zr's site"}, "method": {"name": "r²SCAN supercell at one k-point, searched from several starting structures in PBEsol, corrected for its size, and set against HSE06's band edges", "program": "VASP 6.6.1, with our DFT code for the band edges and the permittivity, and pydefect 0.10.1 for the correction", "known_error": "Twenty-four acceptors' levels were 0.26 eV from measured ones on average, and mostly too deep; formation energies were 0.5 eV off for Schottky and Frenkel pairs, nearly all in halides, and a like calculation of neutral oxygen vacancies was 0.8 eV off."}, "notes": ["Charges from +3 to −1 were calculated, in a supercell of 96 atoms whose images lie 10.7 Å apart. There, at one mean-value k-point, away from Γ, VASP relaxed 19 defect structures with PBEsol, and then, with r²SCAN, the best at each charge that the defect held. A relaxation stops, often at its first step in the second functional, once it is predicted to gain under 4 meV more in the first or 8 meV in the second, and that gain is counted. One that runs out of steps may have up to 50 meV left. The size correction (after Kumagai and Oba) uses a static permittivity of 8.4 to 14.4 by axis.", "Each charge's spin was chosen at a k-point that splits degenerate levels, and in PBEsol unless another came close there, so a higher one may be the true one. Only the nearest neighbours are listed, so longer bonds may be left out. HSE06 often makes so wide a gap too narrow, by a few tenths of an eV or, in the widest, by over 2 eV, so levels may lie further from one edge or both than is given, and one just inside the true gap may be missed. The edges' error also passes into the formation energies of charged states, and of those with a shallow or localised carrier.", "The remaining notes are on the crystal's structure and ground state.", "The gap of a halide in r²SCAN is typically 25 to 35% too narrow, by our tests."], "caution": "Some of these results are doubtful; see the notes after them.", "structure": {"cell": {"a": 7.55, "b": 10.946, "c": 5.332}, "sites": [["Sr", "4g", 0, 0.25, 0.4531], ["Zr", "4a", 0.25, 0, 0], ["F", "8m", 0, 0.0764, 0.1543], ["F", "16o", 0.1888, 0.1281, 0.7385]], "relaxed_in": "r²SCAN", "starting_structure": "a calculated one from the Materials Project"}, "values": {"host_band_gap_eV": 8.72, "stable_charges": [0, -1], "further_charges_may_be_stable": true, "transition_levels": [{"charges": "0/-1", "above_valence_band_eV": 2.05, "below_conduction_band_eV": 6.67}], "formation_energy_with_fermi_level_at_valence_band_top_eV": {"0": 2.74, "-1": 4.79}, "formation_energy_with_fermi_level_in_mid_gap_eV": 0.42, "growth_for_these_energies": {"favours_the_defect": "most", "chemical_potentials_from_elements_at_0_K_eV": {"Al": -12.21, "Zr": -16.04}, "in_equilibrium_with": ["F₂ gas at 1000 K and 1 bar", "solid SrAlF₅ from the Materials Project"]}, "unpaired_electrons": {"0": 1, "-1": 0}, "capture_of_a_carrier": {"charge_before": 0, "captures": "electron", "zero_phonon_line_eV": 6.67, "relaxation_energy_eV": 2.62, "mean_phonon_energy_meV": 51, "huang_rhys_factor": 51.1, "classical_barrier_to_nonradiative_capture_eV": 1.57, "emission_peak_if_radiative_eV": 4.05, "emission_width_at_300_K_eV": 0.99}}, "ground_state": {"method": "r²SCAN", "program": "our DFT code", "energy_above_hull_meV_per_atom": 0, "magnetic_order": "none"}, "notes_on_the_results": {"notes": ["Aligned by the mean electrostatic potential, HSE06's valence-band top lies 1.05 eV below r²SCAN's, and its conduction-band bottom 0.50 eV above r²SCAN's, whose gap is 7.17 eV with the supercell's settings. Unless it is said below, a deep level stays put while those edges move, so its depth changes by that edge's shift.", "At a charge of −1, it has 6 F at 1.80 to 2.00 Å, where Zr had 8 F at 2.03 to 2.22 Å (of which 2 F are now 2.85 Å away), and lies 0.4 Å off the site. At a charge of 0, with one unpaired electron and 85% of the atoms' spin on two F, it has 6 F at 1.77 to 1.91 Å, where Zr had 8 F at 2.03 to 2.22 Å (of which 2 F are now 2.89 to 3.03 Å away), and lies 0.5 Å off the site, and one F atom has moved 0.8 Å towards the defect's site. At a charge of +1, with two unpaired electrons and 84% of the atoms' spin on four F, it has 6 F at 1.77 to 1.88 Å, where Zr had 8 F at 2.03 to 2.22 Å (of which 2 F are now 2.77 to 3.02 Å away), and lies 0.5 Å off the site, and 2 F atoms have moved 0.7 to 0.9 Å off their sites.", "At a charge of 0 the defect can capture an electron from the conduction-band bottom, which frees 6.67 eV. The atoms then move, by 8.6 amu^½ Å in mass-weighted distance, and give 2.62 eV to phonons, so the emission peaks at 4.05 eV. Of that relaxation, 0.59 eV is the correction for the cell's size, mostly for the ions' polarisation beyond it. The motion and its forces are only those within the cell. By the forces that set off that motion, the phonons' mean energy is 51 meV, and so the Huang–Rhys factor is 51. That makes the band 0.86 eV wide at half its height in the cold, and 0.99 eV at 300 K. The two states' parabolas cross 1.6 eV up, which is the classical barrier to capture without light. Any error in HSE06's gap passes into these energies. Stiff modes rule the phonons' mean energy, so the Huang–Rhys factor is a lower bound. The electron is taken from its band's edge, though by this method it first traps itself in this crystal, by 1.41 eV, which would lower the zero-phonon line by as much. In our tests in GaN, this method's emission peaks were 0.15 to 0.9 eV too low.", "At a charge of +1, but for the move of the valence-band top to HSE06's, holes are bound hardly more deeply than in the perfect crystal, if at all, and may lie on the host. So that charge isn't counted. Whether a charge more positive than 0 is stable isn't known, since that turns on an energy that this method can't give.", "These numbers aren't settled, and are only for information. With the Fermi level at the valence-band top, the formation energy came out at 5.18 eV at a charge of +3, 1.88 eV at +2 and 1.52 eV at +1. Counted from the valence-band top, the runs put the level (+1/0) at 1.21 eV.", "F₂ is taken as no richer than at 1000 K and 1 bar, and all else is at 0 K. With the Fermi level less than 3.94 eV below the conduction-band bottom its energy is below zero, so it would form until it had pushed the Fermi level back."]}, "run_times": {"this_property": ["Our DFT code, r²SCAN single point (16 atoms, 54 k-points): 13 s on 4 vCPUs (Intel Xeon).", "Our DFT code, HSE06 single point with band energies (16 atoms, 36 k-points, bands at 1 k-point): 53 s on 16 vCPUs (Intel Xeon).", "Our DFT code, r²SCAN single point with band energies (16 atoms, 90 k-points, bands at 4 k-points): 15 s on 4 vCPUs (Intel Xeon).", "Our DFT code, r²SCAN DFPT Γ-point phonons, permittivity and Born charges with their ground state (16 atoms, 54 k-points, further k-points of its own for the field's response): 24 s on 16 vCPUs (AMD EPYC).", "pydefect, finite-size charge corrections, 21 runs: 2 to 3 s each on 4 vCPUs, summing to 45 s.", "Its runs, timed or not, include those on the perfect crystal, and any on an element, but not those behind its hull of competing phases."]}}